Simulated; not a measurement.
{"formula": "Ca3Co4Ga4", "space_group": "I-43m", "property": "optical response and colour of a metal", "method": {"name": "r²SCAN", "program": "dft", "known_error": "In our tests on 21 metals, its reflectance near 633 nm missed the measured one by 4 percentage points in the median, but by 19 to 28 in copper, TiN and AuAl₂, and in an earlier test by 38 in VN."}, "notes": ["The spectrum is that of independent particles, without local fields or spin–orbit coupling. The free electrons' damping isn't calculated, but taken as 0.1 eV. The transitions between bands are smeared by 0.1 eV, and their lifetimes, which would smooth peaks and dips, are left out.", "A reflectance is a flat surface's at normal incidence, and the colour is that of its mirror reflection in daylight. They and ε are means over polarisations. The film is free-standing and has that mean ε, and the sunlight is AM1.5G. The sphere is far smaller than the wavelength, and a value for a range is a mean over photon energy.", "These are the figures of the magnetic order that is given, and can change much with that order. The plasma energy and colour can be far off if the moments are false. Its magnetic order, with its orbitals, has less symmetry than the structure, and so adds to any difference between polarisations. Domains, or warmth, would average that part out.", "The remaining notes are on the crystal's structure and ground state.", "r²SCAN puts the magnetic metals Cr, Fe and Co too low in energy beside many of their compounds, so one that has been made can seem unstable, most of all where that element is among its competing phases.", "r²SCAN can give a metal moments that are too large, or that the real one lacks, and can choose the wrong order."], "caution": "The crystal's structure or ground state is in some doubt; see the notes after the results.", "values": {"unscreened_plasma_energy_of_free_electrons_eV": null, "lowest_plasmon_eV": null, "interband_onset_eV": null, "reflectance_percent": {"450 nm": 47, "550 nm": 48, "633 nm": 53, "650 nm": 53}, "permittivity_at_633_nm": {"ε1": -0.86, "ε2": 17}, "interband_ε2": {"0.5 eV": 63, "0.75 eV": 43, "1 eV": 36, "1.25 eV": 31, "1.5 eV": 22, "2 eV": 16, "3 eV": 12, "5 eV": 6.1}, "plasmonic_quality_−ε1/ε2_at_633_nm": 0.05, "colour_CIELAB": {"L*": 76, "a*": 3, "b*": 2, "C*": 3}, "sunlight_absorbed_by_an_opaque_piece_percent": 45, "daylight_through_a_10_nm_film_percent": 29, "width_of_hyperbolic_range_eV": null, "absorption_of_a_small_sphere_in_water_um2_per_um3": {"400 to 700 nm": 18, "700 to 1350 nm": 5.4}, "mean_interband_ε2_from_800_to_2500_nm": 37}, "structure": {"cell": {"a": 7.376}, "sites": [["Ca", "6b", 0, 0.5, 0.5], ["Co", "8c", 0.1168, 0.1168, 0.1168], ["Ga", "8c", 0.301, 0.301, 0.301]], "relaxed_in": "r²SCAN", "starting_structure": "a calculated one, made by putting other elements into a structure from the Materials Project or the Crystallography Open Database and relaxing it with the learned potential PET-OMat"}, "ground_state": {"method": "r²SCAN", "program": "dft", "energy_above_hull_meV_per_atom": 72, "magnetic_order": "antiferromagnetic"}, "notes_on_the_results": {"notes": ["In this method it is a semimetal, whose few free carriers depend on how the Fermi level is smeared. Their plasma energy comes out about 1.4 eV (1.5 at 45° from c, 1.5 at 45° from a and 1.1 along b), which is too rough to count as a value, and the plasmon gets none either.", "The mean ε₂ of the transitions between bands is already over 1 at 0.3 eV, the lowest energy that is looked at, so no onset is given.", "At 633 nm, by axis, ε is −4.2 + 17i at 45° from a, −4.2 + 17i at 45° from c and 5.8 + 17i along b. Depending on the polarisation, the reflectance runs from 46 to 56%, a contrast of 10 points.", "The absorption of a small sphere of it in water has no strong, clear peak between 0.5 and 5 eV, but rises to 82 μm² per μm³ by 5 eV. The sphere's plasmon needs ε₁ near −3.5 and a small ε₂.", "From 1.61 eV to 2.27 eV, ε₁ is negative for one polarisation and positive for another, and that is the widest of several such stretches. But to count as hyperbolic it has to be larger in size than ε₂ in both, and no such range is 0.05 eV wide. Within that stretch it comes nearest at 2.00 eV, where ε is −4.1 + 16i at 45° from a and 5.4 + 17i along b.", "The order of its spins splits polarisations that the structure makes alike, so its contrast between polarisations and any hyperbolic range may owe something to that order, and aren't given as values.", "The remaining notes are on the crystal's structure and ground state.", "In its magnetic order, a distortion strains the crystal by up to 0.9% and shifts atoms by up to 0.07 Å, which is averaged out in the structure that is given."]}, "run_times": {"this_property": ["r²SCAN single point with independent-particle optics (11 atoms, 8×8×8 k-mesh, 170 bands, k·p interpolation between the k-points, spin-polarised): 4.4 min on 16 vCPUs (Intel Xeon)."]}}